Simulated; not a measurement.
{"formula": "KSn2", "space_group": "P6_3/mmc", "property": "plasma frequency and Fermi velocity", "method": {"name": "r²SCAN", "program": "The DFT code and BoltzTraP2 26.3.1", "known_error": "In our tests on 28 metals, its plasma frequencies missed the measured ones by 13% in the median and were mostly too high, most of all in the magnets Fe and FeSn, at 1.7 and 2.6 times the measured."}, "notes": ["BoltzTraP2 interpolated the bands from 5400 irreducible k-points. The sums over the Fermi surface are at 300 K, without spin–orbit coupling. The plasma frequency is Drude's, unscreened. All electrons are taken to have one mean free path λ, which isn't calculated. Correlations that make electrons heavier are left out.", "The remaining notes are on the crystal's structure and ground state.", "A real form can lie above another if it is made at high pressure or temperature. DFT can also misrank two forms, as r²SCAN puts rutile above anatase, and hcp Co above bcc."], "caution": "The crystal's structure or ground state is in some doubt; see the notes after the results.", "values": {"plasma_frequency_eV": 5.05, "rms_fermi_velocity_1e5_m_per_s": 8.57, "resistivity_times_mean_free_path_1e-16_ohm_m2": 17.0, "lowest_plasma_frequency_eV": 4.61, "highest_plasma_frequency_eV": 5.26, "resistivity_times_mean_free_path_along_best_axis_1e-16_ohm_m2": 16.2, "resistivity_times_mean_free_path_along_worst_axis_1e-16_ohm_m2": 19.0}, "structure": {"cell": {"a": 6.43, "c": 10.438}, "sites": [["K", "4f", "1/3", "2/3", 0.0655], ["Sn", "2a", 0, 0, 0], ["Sn", "6h", 0.8317, 0.6634, 0.25]], "relaxed_in": "r²SCAN", "starting_structure": "a calculated one from the Materials Project"}, "ground_state": {"method": "r²SCAN", "program": "dft", "energy_above_hull_meV_per_atom": 57, "magnetic_order": "none"}, "notes_on_the_results": {"notes": ["The plasma frequency is 5.26 eV in the ab plane and 4.61 along c, with a root mean square of 5.05. On their own k-mesh, these sums have 0.41 states per eV and atom at the Fermi level.", "The resistivity times λ is 16.2 × 10⁻¹⁶ Ω m² in the ab plane and 19.0 along c, with a harmonic mean of 17.0.", "The remaining notes are on the crystal's structure and ground state.", "Another structure of this formula, one from our own calculations in space group C2/m, lies 35 meV per atom below the crystal."]}, "run_times": {"this_property": ["r²SCAN single point with band energies (12 atoms, 144 k-points, bands at 24 k-points): 17 s on 4 vCPUs (AMD EPYC).", "r²SCAN single point with band energies, 14 runs (12 atoms, 144 k-points): from 14 s (bands at 56 k-points) to 2.0 min (bands at 1,800 k-points) on 16 vCPUs (AMD EPYC), summing to 10 min.", "BoltzTraP2, band interpolation and Boltzmann transport, 6 runs (12 atoms): from 5 s (5 bands, 24 irreducible k-points) to 45 s (6 bands, 2,002 irreducible k-points) on 4 vCPUs (AMD EPYC), summing to 99 s.", "BoltzTraP2, band interpolation and Boltzmann transport (12 atoms, 6 bands, 5,400 irreducible k-points): 3.3 min on 32 vCPUs (AMD EPYC).", "Together these used 4.6 vCPU-hours."]}}